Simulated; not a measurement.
{"formula": "GaBO3", "space_group": "R-3c", "property": "lattice thermal conductivity", "of": {"temperature_K": 600}, "method": {"name": "the phonons' Boltzmann equation with three-phonon, four-phonon and isotope scattering, and wave-like tunnelling between branches, on forces from r²SCAN", "program": "The DFT code, phono3py 4.13 and FourPhonon 1.3, with our own scripts for the force constants", "known_error": "In our test of r²SCAN near 300 K on 44 crystals that are bonded in three dimensions, it lay typically 13% above single crystals' measured values and 50% above polycrystals', and one in ten was off by a factor of 2."}, "notes": ["The conductivity is a mean over directions, for the perfect lattice as it is at 0 K, whether or not that survives to this temperature.", "The force constants were fitted to the forces in 96 randomly displaced supercells, with Born charges found by perturbation theory with r²SCAN.", "The strongest bonds set the cubic forces' share, which says little of a loosely held atom.", "The carriers' medians are weighted by the heat that each mode carries, and that of the free path needn't be the product of the other two. These medians follow whichever modes still carry the heat, so more scattering can raise them.", "Branches are counted from the lowest at each wavevector.", "The phonons' mesh has 1,089 wavevectors, and a listed mode's share of the heat is that of all its equivalent wavevectors together. The modes nearest Γ also stand for the longer waves that the mesh misses, so their shares, and those of the lowest frequencies, depend on the mesh.", "Tunnelling between branches is in the conductivity, and is left out of the shares of the heat and of the medians.", "The grains' walls are taken to scatter every phonon. The values by axis within one grain have the bulk crystal's tunnelling.", "Wavevectors q are in the reciprocal axes of the conventional cell.", "The remaining notes are on the crystal's structure and ground state.", "The gap in r²SCAN is typically 20 to 30% too narrow, by our tests."], "structure": {"cell": {"a": 4.572, "c": 14.198}, "sites": [["Ga", "6b", 0, 0, 0], ["B", "6a", 0, 0, 0.25], ["O", "18e", 0.301, 0, 0.25]], "relaxed_in": "r²SCAN", "starting_structure": "a measured one from the Crystallography Open Database"}, "values": {"conductivity_W_per_m_K": 8.2, "conductivity_by_axis_W_per_m_K": {"a": 8.2, "b": 8.2, "c": 8.1}, "isotopically_pure_conductivity_W_per_m_K": 8.4, "conductivity_in_100_nm_grains_W_per_m_K": 6.5, "conductivity_by_axis_within_one_100_nm_grain_W_per_m_K": {"a": 6.7, "b": 6.7, "c": 6.0}, "frequency_below_which_heat_is_carried_in_100_nm_grains_cm-1": {"50%": 141, "90%": 363}, "percent_of_heat_by_the_lowest_three_branches_in_100_nm_grains": 69, "lattice_thermal_diffusivity_mm2_per_s": 2.0, "isochoric_heat_capacity_MJ_per_m3_K": 4.05, "heat_carriers": {"median_free_path_nm": 14, "median_speed_km_per_s": 4.3, "median_lifetime_ps": 3.5, "percent_of_heat_capacity_that_carries_half_the_heat": 1.3}, "frequency_below_which_heat_is_carried_cm-1": {"50%": 130, "90%": 334}, "percent_of_heat_by_frequency_cm-1": {"0 to 50": 7, "50 to 100": 31, "100 to 150": 26, "150 to 200": 14, "200 to 250": 5, "250 to 300": 4, "300 to 350": 4, "350 to 400": 3, "400 to 450": 2, "over 450": 4}, "percent_of_heat_by_branch": {"1": 24, "2": 22, "3": 29, "4": 4, "5": 3, "6": 1, "7 to 30": 16}, "modes_that_carry_the_most_heat": [{"branch": 3, "at": "q = (0, 0, 1/3)", "equivalent_wavevectors": 2, "frequency_cm-1": 60, "speed_km_per_s": 7.5, "lifetime_ps": 37, "percent_of_heat": 4.9}, {"branch": 3, "at": "q = (1/11, 0, 0)", "equivalent_wavevectors": 6, "frequency_cm-1": 73, "speed_km_per_s": 9.3, "lifetime_ps": 8.3, "percent_of_heat": 4.4}, {"branch": 2, "at": "q = (1/11, 0, 0)", "equivalent_wavevectors": 6, "frequency_cm-1": 41, "speed_km_per_s": 5.3, "lifetime_ps": 18, "percent_of_heat": 3.0}, {"branch": 2, "at": "q = (1/11, 0, 1/3)", "equivalent_wavevectors": 6, "frequency_cm-1": 53, "speed_km_per_s": 4.7, "lifetime_ps": 24, "percent_of_heat": 3.0}, {"branch": 3, "at": "q = (0, 1/11, 1/3)", "equivalent_wavevectors": 6, "frequency_cm-1": 88, "speed_km_per_s": 8.0, "lifetime_ps": 7.1, "percent_of_heat": 2.5}, {"branch": 1, "at": "q = (0, 1/11, 1/3)", "equivalent_wavevectors": 6, "frequency_cm-1": 54, "speed_km_per_s": 4.8, "lifetime_ps": 18, "percent_of_heat": 2.3}, {"branch": 3, "at": "q = (1/11, 1/11, 1/3)", "equivalent_wavevectors": 12, "frequency_cm-1": 133, "speed_km_per_s": 8.1, "lifetime_ps": 3.8, "percent_of_heat": 2.2}, {"branch": 1, "at": "q = (1/11, 0, 0)", "equivalent_wavevectors": 6, "frequency_cm-1": 33, "speed_km_per_s": 4.3, "lifetime_ps": 14, "percent_of_heat": 1.6}], "heat_capacity_weighted_anharmonic_linewidth_percent_of_frequency": 2.4, "cubic_forces_at_classical_thermal_displacements_percent_of_harmonic": 17, "four_phonon_percent_of_heat_carrying_phonons_scattering": 7, "tunnelling_percent_of_conductivity": 7}, "ground_state": {"method": "r²SCAN", "program": "dft", "energy_above_hull_meV_per_atom": 0, "magnetic_order": "none"}, "notes_on_the_results": {"notes": ["The conductivity would be 7% higher without four-phonon scattering, and 1% higher in the relaxation-time approximation.", "Our own correction for the longest sound waves, which phono3py's mesh samples poorly, gives 11% of the conductivity.", "Tunnelling isn't calculated again for the mean values without four-phonon scattering, with one isotope of each element and in grains, but is held at 0.58 W/(m K).", "By the fitted force constants, the lowest optical mode at Γ is 223 cm⁻¹, moving the atoms mostly perpendicular to c, with 87% of its kinetic energy on Ga and 11% on O; and the lowest mode of the waves that double the cell, at q = (0, 0, 3/2), is 145 cm⁻¹, moving the atoms mostly perpendicular to c, with 63% of its kinetic energy on Ga and 30% on O.", "A separate calculation of its harmonic spectrum, by frozen waves, found no imaginary mode at its own wavevectors."]}, "run_times": {"this_property": ["Drawing of randomly displaced supercells: 2 s on 4 vCPUs (AMD EPYC).", "r²SCAN single point, 98 runs: from 8 s (30 atoms, 12 k-points) to 27 s (50 atoms, 12 k-points) on 4 vCPUs (AMD EPYC), summing to 26 min.", "r²SCAN single point, 2 runs (50 atoms, 16 k-points): 8 to 10 s each on 16 vCPUs (AMD EPYC).", "r²SCAN DFPT permittivity and Born charges with their ground state (10 atoms, 100 k-points, further k-points of its own for the field's response): 16 s on 4 vCPUs (AMD EPYC).", "phono3py and FourPhonon, phonon Boltzmann transport with three-phonon scattering and randomly sampled four-phonon processes, after a fit of force constants to given forces (10 atoms, 1,089 three-phonon q-points): 4.9 min on 16 vCPUs (AMD EPYC).", "Together these used 3.1 vCPU-hours."]}}